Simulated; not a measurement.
{"formula": "Rb2Na2SI2", "space_group": "I4/mmm", "property": "electric field gradients and quadrupole couplings", "method": {"name": "r²SCAN+rVV10", "program": "dft", "known_error": "In our tests on 74 crystals, 83 quadrupole couplings of various elements lay typically 10% from the measured ones, and within 25% four times in five, though small ones can be far off."}, "notes": ["The gradients are for atoms at rest. Vzz is the tensor's principal value of largest size. A coupling is the size of eQVzz/h, for the isotope's tabulated quadrupole moment Q (Stone, IAEA, INDC(NDS)-0833, 2021).", "Spin–orbit coupling is left out, which can move the gradients at and beside I. In our tests it moved some heavy elements' by next to nothing, and Bi's in Bi₂Se₃ by over half.", "The remaining notes are on the crystal's structure and ground state.", "The gap in r²SCAN+rVV10 is typically 20 to 30% too narrow, by our tests."], "values": {"sites": {"Rb": {"Vzz_1e21_V_per_m2": -5.2, "asymmetry": 0.0, "isotope": "87Rb", "quadrupole_coupling_size_MHz": 16.8, "highest_NQR_line_MHz": 8.39}, "Na": {"Vzz_1e21_V_per_m2": -3.4, "asymmetry": 0.0, "isotope": "23Na", "quadrupole_coupling_size_MHz": 8.54, "highest_NQR_line_MHz": 4.27}, "S": {"Vzz_1e21_V_per_m2": -2.27, "asymmetry": 0.0, "isotope": "33S", "quadrupole_coupling_size_MHz": 3.8, "highest_NQR_line_MHz": 1.9}, "I": {"Vzz_1e21_V_per_m2": 1.33, "asymmetry": 0.0, "Vzz_axis": "along c (towards a neighbouring Rb)", "isotope": "127I", "quadrupole_coupling_size_MHz": 22.2, "highest_NQR_line_MHz": 6.66}}}, "structure": {"cell": {"a": 5.257, "c": 18.979}, "sites": [["Rb", "4e", 0, 0, 0.1665], ["Na", "4c", 0, 0.5, 0], ["S", "2a", 0, 0, 0], ["I", "4e", 0, 0, 0.3615]], "relaxed_in": "r²SCAN+rVV10", "starting_structure": "a calculated one from the Alexandria database"}, "ground_state": {"method": "r²SCAN+rVV10", "program": "dft", "energy_above_hull_meV_per_atom": 76, "magnetic_order": "none"}, "notes_on_the_results": {"notes": ["By Löwdin's projections, I's p orbital along the axis of Vzz holds 1.90 electrons, and the two across it 1.91 each on average. These counts move charge from anions to cations, so they compare only between sites with like neighbours, and to about 0.03 electron. In our tests an imbalance of under 0.2 electron followed the gradient poorly."]}, "run_times": {"this_property": ["r²SCAN+rVV10 single point with electric field gradients (7 atoms, 147 k-points): 13 s on 4 vCPUs (Intel Xeon).", "r²SCAN+rVV10 single point (7 atoms, 147 k-points): 15 s on 4 vCPUs (Intel Xeon).", "Together these used 1.9 vCPU-minutes."]}}